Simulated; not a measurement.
{"formula": "Ba2P2O7", "space_group": "P1", "property": "band gap", "method": {"name": "HSE06, without phonons or spin–orbit coupling, but for the values that name the coupling", "program": "dft"}, "notes": ["Coordinates of k are in the reciprocal axes of the conventional cell."], "structure": {"cell": {"a": 4.7, "b": 5.655, "c": 6.744, "alpha": 107.01, "beta": 101.47, "gamma": 88.69}, "sites": [["Ba", "1a", 0, 0, 0], ["Ba", "1a", 0.3112, 0.5883, 0.4224], ["P", "1a", 0.5888, 0.4824, 0.9283], ["P", "1a", 0.7268, 0.1093, 0.4977], ["O", "1a", 0.4238, 0.0293, 0.3662], ["O", "1a", 0.4167, 0.3156, 0.0035], ["O", "1a", 0.4263, 0.6891, 0.8565], ["O", "1a", 0.6922, 0.3106, 0.719], ["O", "1a", 0.8785, 0.8964, 0.5662], ["O", "1a", 0.8897, 0.2551, 0.3979], ["O", "1a", 0.8712, 0.5797, 0.0849]], "relaxed_in": "r²SCAN", "starting_structure": "a calculated one from the Open Quantum Materials Database"}, "values": {"band_gap_eV": 7.22, "gap_type": "indirect", "valence_top_at": "zone-boundary point k = (0.5, 0, −0.5)", "conduction_bottom_at": "Γ", "least_direct_gap_eV": 7.32, "least_direct_gap_at": "Γ", "band_gap_with_spin_orbit_eV": 7.22}, "ground_state": {"method": "r²SCAN", "program": "dft", "energy_above_hull_meV_per_atom": 66, "band_gap_eV": 6.15, "magnetic_order": "none"}, "notes_on_the_results": {"notes": ["Spin–orbit coupling doesn't change the gap in r²SCAN on this structure, and so is taken not to change HSE06's.", "The remaining notes are on the crystal's structure and ground state.", "The crystal lies 66 meV per atom above another structure of this formula, a measured one (COD 2228584) in space group Pnma."], "on_the_method": {"known_error": "In our tests on 19 crystals other than halides to which it gave over 6 eV, HSE06 missed the measured gap, mostly an edge of absorption, by 0.65 eV on average, and was usually too narrow."}}, "run_times": {"this_property": ["HSE06 single point with band energies (11 atoms, 36 k-points, bands at 10 k-points): 15 s on 16 vCPUs (AMD EPYC).", "r²SCAN+SOC single point with band energies (11 atoms, 60 k-points, with a search for the band edges over many further k-points): 26 s on 16 vCPUs (AMD EPYC).", "Together these used 11 vCPU-minutes.", "Of these, the runs added for a study of the band edges with spin–orbit coupling (methods run: r²SCAN+SOC) used 6.9 vCPU-minutes.", "A calculation may also rest on runs that weren't added for it."]}}